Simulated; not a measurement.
{"formula": "ScCu3Ga2", "space_group": "P6_3/mmc", "property": "plasma frequency and Fermi velocity", "method": {"name": "r²SCAN", "program": "The DFT code and BoltzTraP2 26.3.1", "known_error": "In our tests on 28 metals, its plasma frequencies missed the measured ones by 13% in the median and were mostly too high, most of all in the magnets Fe and FeSn, at 1.7 and 2.6 times the measured."}, "notes": ["BoltzTraP2 interpolated the bands from 120 irreducible k-points. The sums over the Fermi surface are at 300 K, without spin–orbit coupling. The plasma frequency is Drude's, unscreened. All electrons are taken to have one mean free path λ, which isn't calculated. Correlations that make electrons heavier are left out."], "structure": {"cell": {"a": 4.132, "c": 11.703}, "sites": [["Sc", "2b", 0, 0, 0.25], ["Cu", "2a", 0, 0, 0], ["Cu", "4f", "1/3", "2/3", 0.1363], ["Ga", "4f", "1/3", "2/3", 0.587]], "relaxed_in": "r²SCAN", "starting_structure": "a calculated one from the Alexandria database"}, "values": {"plasma_frequency_eV": 4.84, "rms_fermi_velocity_1e5_m_per_s": 6.56, "resistivity_times_mean_free_path_1e-16_ohm_m2": 14.4, "lowest_plasma_frequency_eV": 2.89, "highest_plasma_frequency_eV": 5.57, "resistivity_times_mean_free_path_along_best_axis_1e-16_ohm_m2": 10.9, "resistivity_times_mean_free_path_along_worst_axis_1e-16_ohm_m2": 41.0}, "ground_state": {"method": "r²SCAN", "program": "dft", "energy_above_hull_meV_per_atom": 35, "magnetic_order": "none"}, "notes_on_the_results": {"notes": ["The plasma frequency is 5.57 eV in the ab plane and 2.89 along c, with a root mean square of 4.84. On their own k-mesh, these sums have 0.30 states per eV and atom at the Fermi level.", "The resistivity times λ is 10.9 × 10⁻¹⁶ Ω m² in the ab plane and 41.0 along c, with a harmonic mean of 14.4."]}, "run_times": {"this_property": ["r²SCAN single point with band energies (12 atoms, 400 k-points, bands at 48 k-points): 22 s on 4 vCPUs (AMD EPYC).", "r²SCAN single point with band energies, 2 runs (12 atoms, 400 k-points): 10 s (bands at 120 k-points) and 27 s (bands at 320 k-points) on 16 vCPUs (AMD EPYC).", "BoltzTraP2, band interpolation and Boltzmann transport, 2 runs (12 atoms, 9 bands): 5 s (48 irreducible k-points) and 6 s (120 irreducible k-points) on 4 vCPUs (AMD EPYC).", "Together these used 12 vCPU-minutes."]}}